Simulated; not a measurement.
{"formula": "Cd2GeO4", "space_group": "Pnma", "property": "relaxed structure and ground state", "method": {"name": "vdW-DF2", "program": "VASP 6.6.1", "in_general": "The crystal is relaxed with density functional theory in VASP, a plane-wave PAW code, using vdW-DF2, a nonlocal van der Waals functional, with spin. DFT starts from a learned potential's guess (PET-MAD or PET-OMat) where that lies near the starting structure, and from the starting structure too where the guess goes far. A few collinear magnetic orders are tried wherever a moment survives, and the relaxation keeps the starting symmetry unless such an order lowers it. All this is at 0 K, for perfectly ordered crystals, without zero-point energy, spin–orbit coupling or a Hubbard U. VASP gives the energies, forces and stresses, and our own optimiser moves the atoms and the cell, with the stress corrected for the finite cutoff."}, "values": {"volume_Å3_per_atom": 15.07, "density_g_per_cm3": 5.69, "formation_energy_eV_per_atom": -1.501, "band_gap_eV": 0.84, "least_direct_gap_eV": 0.84, "magnetic_order": "none"}, "structure": {"cell": {"a": 11.525, "b": 6.801, "c": 5.382}, "sites": [["Cd", "4a", 0, 0, 0], ["Cd", "4c", 0.2179, 0.25, 0.488], ["Ge", "4c", 0.4007, 0.25, 0.9349], ["O", "4c", 0.0461, 0.25, 0.7117], ["O", "4c", 0.4029, 0.25, 0.2685], ["O", "8d", 0.1653, 0.5392, 0.2794]], "relaxed_in": "vdW-DF2", "starting_structure": "a measured one from the Crystallography Open Database", "before_relaxation": {"space_group": "Pnma", "cell": {"a": 11.12, "b": 6.57, "c": 5.19}, "sites": [["Cd", "4a", 0, 0, 0], ["Cd", "4c", 0.221, 0.25, 0.478], ["Ge", "4c", 0.4, 0.25, 0.93], ["O", "4c", 0.041, 0.25, 0.706], ["O", "4c", 0.4, 0.25, 0.254], ["O", "8d", 0.164, 0.528, 0.276]]}}, "measured": ["Measured at an unlisted temperature: a = 11.120 Å, b = 6.570 Å and c = 5.190 Å (Kristallografiya 17, 217, 1972; COD 1525661). The relaxed volume is 11.3% larger. In the measured cell, the relaxed fractional coordinates put every atom within 0.09 Å of its measured place."], "notes_on_the_results": {"notes": ["Relaxed Cd₂GeO₄: space group Pnma, 28 atoms in the primitive cell, 15.07 Å³ per atom, 5.69 g/cm³", "Neighbours: Cd1 has 6 O (2 at 2.36, 2 at 2.39 and 2 at 2.44 Å) [CdO₆ octahedron, angles 72 to 108°]. Cd2 has 6 O at 2.32 to 2.52 Å [CdO₆ octahedron, angles 69 to 114°]. Ge has 4 O (1 at 1.80, 2 at 1.83 and 1 at 1.85 Å) [GeO₄ tetrahedron, angles 100 to 118°]. O1 has 1 Ge at 1.85 Å and 3 Cd (1 at 2.32 and 2 at 2.36 Å). O2 has 1 Ge at 1.80 Å and 3 Cd (2 at 2.39 and 1 at 2.44 Å). O3 has 1 Ge at 1.83 Å and 3 Cd (1 at 2.34, 1 at 2.44 and 1 at 2.52 Å). The shortest Cd–Ge distance is 3.11 Å and Cd–Cd 3.40 Å.", "Formation energy: −1.501 eV per atom, from hcp Cd (space group P6_3/mmc), Ge (space group Fd-3m) and O₂ molecules.", "Magnetism: no moments survive from a start with parallel spins.", "Band gap (vdW-DF2): 0.84 eV, direct, at Γ."]}, "run_times": {"this_calculation": ["The learned potential PET-MAD, first guess at the structure, which DFT may not use (28 atoms): 11 s on 4 vCPUs (AMD EPYC).", "VASP, vdW-DF2 single point, 3 runs (28 atoms): from 1.8 min (12 k-points, spin-polarised, light settings) to 3.6 min (64 k-points) on 32 vCPUs (AMD EPYC), summing to 7.8 min.", "The learned potential PET-OMat, finite-difference Hessian to precondition DFT's relaxation (28 atoms): 11 s on 4 vCPUs (AMD EPYC).", "VASP, vdW-DF2 relaxation (28 atoms, 24 k-points, 5 steps): 6.6 min on 32 vCPUs (AMD EPYC).", "VASP, vdW-DF2 single point with band energies (28 atoms, 48 k-points, bands at 98 k-points): 8.0 min on 32 vCPUs (AMD EPYC).", "Together these used 12 vCPU-hours."]}}